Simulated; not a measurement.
{"what": "Modifying a surface, as before an etch: added F, on bare Pd(100)", "coverage": "8 F atoms in the cell, which is 6.6 per nm², or 1/2 for each (1×1) cell of the unreconstructed face", "series": "The coverage changes, through 1, 4, 8, 12, 16, 24 and 32 in the cell.", "method": "Plane-wave PAW DFT in our DFT code, with a smooth cutoff centred on 570 eV, a Γ-centred 3×3 mesh, a dipole correction, and Gaussian smearing of 0.2 eV, extrapolated to zero. Slabs and gases were relaxed in r²SCAN+rVV10. RPBE and rev-vdW-DF2 are single points on the r²SCAN+rVV10 structures and lattice, and of those only rev-vdW-DF2 has dispersion. The cell keeps the untreated lattice, so a modified layer can be strained. Energies have no zero-point, thermal or spin–orbit terms, and none is a barrier. Each slab's energy had a search for lower electronic states, spin-polarised ones included. Each gas is the lowest of a few shapes, in each functional's own lowest spin, which needn't be the measured ground state.", "starting_surface": "Pd₈₀, over 121.1 Å². The slab was cut from the bulk crystal, with 5 atomic layers. The lowest 2 are held at the bulk's places.", "search": "Basin hopping with short anneals, on the learned potentials PET-MAD-XS and PET-MAD-S (1.6), which have no spin, tried 15,001 structures, with the added atoms on the surface, in its bonds and beneath it. The lowest structures with other added elements were also tried here, first on a learned potential. The surface's own atoms could move, but none was added or lost. A structure didn't count if a molecule had come off, if two like added atoms had bonded, if one lay among the held atoms, or if it stood over 6 Å above the starting top. DFT calculated 16 of them and relaxed 9, with PET-MAD-S choosing the optimiser's steps. The lowest in this cell needn't be the real surface's form, nor one that it can reach.", "known_errors": "This kind's check against measurements passed for structures, and missed for energies and levels. In r²SCAN+rVV10, 25 bond lengths of adatoms on metals, Si and Ge were off by a mean 1.3% (0.03 Å), and the commonest site was right in all 30 layers, though for I on Ni(100) the lowest structure was a rebuilt one, and not the measured overlayer. It overbound H, O, Cl and I on metals by a mean 12% of the bond to the free atom (0.41 eV in 14 cases, against a mark of 8%), and by 28% in the four with a halogen. On those 14, rev-vdW-DF2 erred by 12% and RPBE by 5%. They take the lowest calculated coverage, which can be below the measured one. In r²SCAN+rVV10, eight changes of a work function, ionisation energy or electron affinity were off by a mean 38% (0.51 eV, against a mark of 25%), and 11 of 12 measured signs were right. The largest error was 87% (2.6 eV), for O on diamond, where the search found a rebuilt layer that the real surface needn't have. Against nine measured enthalpies of reactions among main-group gases, the bare electronic energies were off by a mean 2% (0.16 eV) in r²SCAN+rVV10, 8% in RPBE, 5% in rev-vdW-DF2 and 2% in HSE06. Against four of tungsten's fluorides, which also lack spin–orbit coupling, r²SCAN+rVV10 overbound by a mean 7% (0.9 eV). Removal energies haven't been checked against measurements, and aren't etch rates. They can jump by several eV between coverages, with how well the hole heals. Of about 1,600 whose remaining atoms another calculation also reached, a fifth were over 10% lower with the rest in its lowest known form. RPBE's removal energies can be far below the others'. In one test each on Si, TiN and HfO₂, relaxing the slabs in RPBE at its own volume raised them by 1, 5 and 19% (up to 0.65 eV), which closed under a fifth of that difference. A second search, twice as hard and from another seed, ended over 0.05 eV a cell above or below the first in 3 of 78 plain overlayers, and in 33 of 76 rebuilt layers. Those 33 differed by a median 3% of the mean reaction energy (0.04 eV), and four by over 10%. On the same structures and one k-point, VASP differed from our DFT code by a mean 0.7% in both 173 reaction energies (0.01 eV) and 100 removal energies (0.03 eV).", "doubts": ["Some of these results are doubtful; see the notes after them."], "lowest_structure_in_r²SCAN+rVV10": "The added atoms lie on the surface, and break none of its back bonds.", "reaction_energies_eV (negative is downhill)": [{"reaction": "1/2 F₂(g) → F(surface)", "mean_from_the_starting_surface": {"r²SCAN+rVV10": -2.6, "RPBE": -2.01, "rev-vdW-DF2": -2.33}, "methods_on_its_sign": "they agree", "mean_from_4_to_8_in_the_cell": {"r²SCAN+rVV10": -2.53, "RPBE": -1.95, "rev-vdW-DF2": -2.29}}, {"reaction": "F(g) → F(surface)", "mean_from_the_starting_surface": {"r²SCAN+rVV10": -3.46, "RPBE": -2.99, "rev-vdW-DF2": -3.51}, "methods_on_its_sign": "they agree"}, {"reaction": "HF(g) → F(surface) + 1/2 H₂(g)", "mean_from_the_starting_surface": {"r²SCAN+rVV10": 0.21, "RPBE": 0.69, "rev-vdW-DF2": 0.38}, "methods_on_its_sign": "they agree"}], "taking_off_an_atom": {"about": "The energy to take one atom of the surface into the gas, alone or with ligands from within 5 Å. PET-MAD-S ranked up to 12 unlike atoms that have enough within that reach, mostly with only their own and the nearest others, and DFT relaxed what the easiest of those left behind. That had no further search, so each value is an upper bound on its reaction's energy in this cell. A lone atom was taken from a modified site. Bonds and moves are net changes, since a like atom can drop into the hole. Only these products were tried.", "from_this_surface": [{"leaves_as": "Pd(g)", "its_unpaired_electrons_in_r²SCAN+rVV10": 0, "energy_eV": {"r²SCAN+rVV10": 4.94, "RPBE": 3.59, "rev-vdW-DF2": 4.69}, "methods_on_the_sign": "they agree", "bonds_cut": {"Pd–Pd": 8, "Pd–F": 1}, "net_bonds_gained_by_the_rest": {"Pd–F": 2}, "atoms_tried": 1, "largest_move_of_the_rest_Å": 1.12, "doubts": ["Some of these results are doubtful; see the notes after them."], "notes_on_the_results": {"doubts": ["It's magnetic in r²SCAN+rVV10 (33.1 μB over all atoms) but hardly or not at all in RPBE, so that may be r²SCAN's known excess of magnetism.", "In r²SCAN+rVV10 the program warned of: unconfirmed state.", "In RPBE the program warned of: unconfirmed state.", "In rev-vdW-DF2 the program warned of: unconfirmed state."]}}, {"leaves_as": "PdF₂(g)", "its_unpaired_electrons_in_r²SCAN+rVV10": 2, "energy_eV": {"r²SCAN+rVV10": 4.46, "RPBE": 2.74, "rev-vdW-DF2": 4.24}, "methods_on_the_sign": "they agree", "bonds_cut": {"Pd–F": 3, "Pd–Pd": 8}, "net_bonds_gained_by_the_rest": {"Pd–F": 1}, "its_ligands": "It had 1 of its 2 ligands, and took 1 from other atoms.", "atoms_tried": 1, "largest_move_of_the_rest_Å": 1.12, "doubts": ["Some of these results are doubtful; see the notes after them."], "notes_on_the_results": {"doubts": ["It's magnetic in r²SCAN+rVV10 (32.6 μB over all atoms) but hardly or not at all in RPBE, so that may be r²SCAN's known excess of magnetism.", "In r²SCAN+rVV10 the program warned of: unconfirmed state.", "In RPBE the program warned of: unconfirmed state.", "In rev-vdW-DF2 the program warned of: unconfirmed state."]}}], "from_the_starting_surface": [{"leaves_as": "Pd(g)", "its_unpaired_electrons_in_r²SCAN+rVV10": 0, "energy_eV": {"r²SCAN+rVV10": 5.07, "RPBE": 3.61, "rev-vdW-DF2": 4.66}, "methods_on_the_sign": "they agree", "bonds_cut": {"Pd–Pd": 8}, "atoms_tried": 1, "largest_move_of_the_rest_Å": 0.07, "doubts": ["Some of these results are doubtful; see the notes after them."], "notes_on_the_results": {"doubts": ["It's magnetic in r²SCAN+rVV10 (28.3 μB over all atoms) but hardly or not at all in RPBE, so that may be r²SCAN's known excess of magnetism.", "In r²SCAN+rVV10 the program warned of: unconfirmed state.", "In RPBE the program warned of: unconfirmed state.", "In rev-vdW-DF2 the program warned of: unconfirmed state."]}}]}, "the_modified_layer": {"about": "All in r²SCAN+rVV10, as means over each group. For the surface's own atoms, two numbers are the values before and after the modification. Bonds are judged by distance. A back bond joins two of the starting surface's atoms, other than H and terminal groups, and counts as broken once it's 25% longer or another atom has gone into it. ICOHP (more negative for a stronger covalent bond, and not a bond energy) and the bond order ICOBI come from our DFT code's own, still provisional projection, and compare only between bonds of the same elements. Bader's charges are left out where their basins are in doubt. Löwdin's depend on the projection, and show only trends.", "added_atoms": [{"atoms": "8 F, bonded to 2 Pd", "height_over_those_Å": 1.51, "Bader_charge_e": -0.6, "Löwdin_charge_e": -0.54, "F–Pd": {"length_Å": 2.078, "ICOHP_eV": -1.86, "ICOBI": 0.23}}], "lowest_and_highest_added_atom_over_the_starting_top_Å": [1.54, 1.54], "mean_distance_to_the_nearest_like_added_atom_Å": {"F": 3.89}, "the_surface's_atoms": [{"atoms": "16 Pd, bonded to 1 F of the added atoms", "rise_Å": 0.03, "Bader_charge_e": [-0.03, 0.28], "change_of_Löwdin_charge_e": 0.29, "size_of_the_Hirshfeld_moment_μB": [0.28, 0.44], "back_bonds_an_atom": {"before": 8.0, "kept": 8.0}, "kept_back_bonds": {"to": "Pd", "length_Å": [2.745, 2.755], "ICOHP_eV": [-0.94, -0.85], "ICOBI": [0.176, 0.166]}}], "broken_back_bonds_in_the_cell": 0, "the_cell's_net_and_summed_absolute_moments_μB": {"before": [28.15, 28.3], "after": [31.91, 31.9]}}, "levels_eV": {"work_function_before_and_after": {"r²SCAN+rVV10": [5.14, 7.21], "RPBE": [4.9, 6.79], "rev-vdW-DF2": [5.39, 7.2]}, "its_change": {"r²SCAN+rVV10": 2.07, "RPBE": 1.89, "rev-vdW-DF2": 1.81}}, "other_structures": {"others_that_r²SCAN+rVV10_relaxed_to_within_0.01_to_0.2_eV_a_cell": 5, "some_with_other_sites_or_bonds (which needn't be the next lowest)": [{"r²SCAN+rVV10_energy_above_this_one_eV_a_cell": 0.33, "added_atoms": "8 F bonded to 2 Pd. Broken bonds of the surface's own: 5."}]}, "structure": {"about": "Relaxed in r²SCAN+rVV10, in Cartesian Å, and without its 32 deepest atoms.", "cell": [[11.004, 0.0, 0.0], [0.0, 11.004, 0.0], [0.0, 0.0, 27.0]], "added": ["F 8.25 4.12 11.30", "F 5.50 1.38 11.30", "F 5.50 6.87 11.30", "F 8.25 9.63 11.30", "F 2.75 9.63 11.30", "F 11.00 6.88 11.30", "F 2.75 4.13 11.30", "F 11.00 1.37 11.30"], "others": ["Pd 6.93 1.37 9.79", "Pd 6.93 6.88 9.79", "Pd 4.18 9.64 9.79", "Pd 6.83 4.12 9.79", "Pd 9.68 9.64 9.79", "Pd 9.68 4.14 9.79", "Pd 9.58 6.89 9.79", "Pd 6.83 9.63 9.79", "Pd 4.07 6.89 9.79", "Pd 4.08 1.38 9.79", "Pd 4.18 4.14 9.79", "Pd 9.58 1.38 9.79", "Pd 1.43 1.37 9.79", "Pd 1.43 6.88 9.79", "Pd 1.32 9.63 9.79", "Pd 1.32 4.12 9.79", "Pd 5.50 5.49 7.84", "Pd 8.25 8.25 7.84", "Pd 5.50 11.00 7.84", "Pd 2.75 8.25 7.84", "Pd 11.00 5.50 7.83", "Pd 8.25 2.74 7.83", "Pd 11.00 11.00 7.83", "Pd 2.75 2.75 7.83", "Pd 0.00 8.26 7.83", "Pd 2.75 0.01 7.83", "Pd 8.25 0.01 7.83", "Pd 0.00 2.76 7.83", "Pd 2.75 5.51 7.83", "Pd 5.50 8.26 7.83", "Pd 5.50 2.76 7.83", "Pd 8.25 5.51 7.83", "Pd 4.13 6.88 5.89", "Pd 9.63 9.63 5.89", "Pd 1.38 6.88 5.89", "Pd 1.37 9.63 5.89", "Pd 4.13 1.38 5.89", "Pd 9.63 6.88 5.89", "Pd 9.63 1.38 5.89", "Pd 1.37 4.13 5.89", "Pd 1.38 1.38 5.89", "Pd 4.13 4.13 5.89", "Pd 4.13 9.63 5.89", "Pd 6.88 9.63 5.89", "Pd 9.63 4.13 5.89", "Pd 6.88 6.88 5.89", "Pd 6.88 1.38 5.89", "Pd 6.88 4.13 5.89"]}, "notes_on_the_results": {"doubts": ["It's magnetic in r²SCAN+rVV10 (31.9 μB over all atoms) but hardly or not at all in RPBE, so that may be r²SCAN's known excess of magnetism.", "In r²SCAN+rVV10 the program warned of: unconfirmed state.", "In RPBE the program warned of: unconfirmed state.", "In rev-vdW-DF2 the program warned of: unconfirmed state.", "Of the starting surface: It's magnetic in r²SCAN+rVV10 (28.3 μB over all atoms) but hardly or not at all in RPBE, so that may be r²SCAN's known excess of magnetism.", "Of the starting surface: In r²SCAN+rVV10 the program warned of: unconfirmed state.", "Of the starting surface: In RPBE the program warned of: unconfirmed state.", "Of the starting surface: In rev-vdW-DF2 the program warned of: unconfirmed state."]}, "run_times": ["r²SCAN+rVV10 relaxation of the starting surface in our DFT code, with other functionals' single points (80 atoms): 10,379 s on 16 vCPUs (Intel Xeon).", "r²SCAN+rVV10 relaxations of a gas in our DFT code, with other functionals' single points, 6 runs (1 to 3 atoms): 29 to 1,939 s each on 8 vCPUs (AMD EPYC, Intel Xeon).", "relaxations with the treatment undone, on the learned potential PET-MAD-S (1.6): 32 s on 32 vCPUs (Intel Xeon Platinum 8488C).", "r²SCAN+rVV10 relaxations of the surfaces that products leave behind, in our DFT code, with other functionals' single points, 2 runs (79 to 87 atoms): 2,116 to 7,623 s each on 32 vCPUs (AMD EPYC, AMD EPYC 9755).", "basin hopping on the learned potentials PET-MAD-XS and PET-MAD-S (1.6), 2 runs (88 atoms): 1,528 to 1,771 s each on 16 vCPUs (AMD EPYC).", "r²SCAN+rVV10 relaxations of a coverage's candidates in our DFT code, with other functionals' single points (88 atoms): 11,240 s on 32 vCPUs (AMD EPYC).", "relaxations with a learned potential, and not DFT, 3 runs (88 atoms): 1 to 3 s each on one shared H100."]}